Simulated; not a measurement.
{"formula": "La3Pt7Cu2", "space_group": "R-3m", "property": "electric field gradients and quadrupole couplings", "method": {"name": "r²SCAN", "program": "dft", "known_error": "These runs use's own PAW data, which differ from the ground state's."}, "notes": ["The gradients are for atoms at rest. Vzz is the tensor's principal value of largest size. A coupling is the size of eQVzz/h, for the isotope's tabulated quadrupole moment Q (Stone, IAEA, INDC(NDS)-0833, 2021). A site's number counts its element's sites in the structure's order.", "Spin–orbit coupling is left out, which can move the gradients at and beside Pt. In our tests it moved some heavy elements' by next to nothing, and Bi's in Bi₂Se₃ by over half."], "caution": "Some of these results are doubtful; see the notes after them.", "values": {"sites": {"La1": {"Vzz_1e21_V_per_m2": 13.1, "asymmetry": 0.0, "isotope": "139La", "quadrupole_coupling_size_MHz": 65.2, "highest_NQR_line_MHz": 14.0}, "La2": {"Vzz_1e21_V_per_m2": 0.33, "asymmetry": 0.0, "isotope": "139La", "quadrupole_coupling_size_MHz": 1.67, "highest_NQR_line_MHz": 0.357}, "Pt1": {"Vzz_1e21_V_per_m2": -23.6, "asymmetry": 0.0, "Vzz_axis": "along c"}, "Pt2": {"Vzz_1e21_V_per_m2": -26.1, "asymmetry": 0.25, "Vzz_axis": "at 46° to its shortest bond (to Cu)"}, "Cu": {"Vzz_1e21_V_per_m2": -4.66, "asymmetry": 0.0, "isotope": "63Cu", "quadrupole_coupling_size_MHz": 24.8, "highest_NQR_line_MHz": 12.4}}}, "structure": {"cell": {"a": 5.483, "c": 25.825}, "sites": [["La", "3a", 0, 0, 0], ["La", "6c", 0, 0, 0.1394], ["Pt", "3b", 0, 0, 0.5], ["Pt", "18h", 0.1656, 0.8344, 0.2538], ["Cu", "6c", 0, 0, 0.3333]], "relaxed_in": "r²SCAN", "starting_structure": "a calculated one from the Alexandria database"}, "ground_state": {"method": "r²SCAN", "program": "dft", "energy_above_hull_meV_per_atom": 13, "magnetic_order": "none"}, "notes_on_the_results": {"notes": ["By Löwdin's projections in the DFT code, Pt1's d orbitals hold 8.99 electrons, and dxy + dx²−y² − (dxz + dyz)/2 − dz² is +0.11, with z along the axis of Vzz; Pt2's d orbitals hold 9.01 electrons, and dxy + dx²−y² − (dxz + dyz)/2 − dz² is +0.09, with z along the axis of Vzz. These counts move charge from anions to cations, so they compare only between sites with like neighbours, and to about 0.03 electron. A positive imbalance makes Vzz more positive, but uneven p orbitals, which aren't counted, often outweigh it.", "The gradient at Pt1 and Pt2 is what is left of large parts that cancel.", "At La1, La2 and Cu, a coarser mesh of k-points may change the gradient by up to a quarter, or by 0.04 × 10²¹ V/m² where it is small.", "We haven't compared a gradient at Pt1 and Pt2 with measurement, so the known error doesn't cover it."]}, "run_times": {"this_property": ["r²SCAN single point with electric field gradients (12 atoms, 864 k-points): 72 s on 4 vCPUs (Intel Xeon).", "r²SCAN single point with electric field gradients on a coarser k-mesh as a check (12 atoms, 500 k-points): 1.8 min on 4 vCPUs (Intel Xeon).", "r²SCAN single point (12 atoms, 500 k-points): 43 s on 4 vCPUs (AMD EPYC).", "Together these used 15 vCPU-minutes."]}}